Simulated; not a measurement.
{"formula": "Sr2InNbO6", "space_group": "P2_1/c", "property": "point defect", "of": {"defect": "Nb on In's site"}, "method": {"name": "HSE06 supercell at one k-point, with the atoms held where r²SCAN left them after a search in PBEsol, and corrected for its size", "program": "VASP 6.6.1, with our DFT code for the band gap and the permittivities, and pydefect 0.10.1 for the correction", "known_error": "This sort of defect wasn't checked systematically, but donors' levels deeper than 0.1 eV were 0.3 eV from measured ones on average, and anion vacancies' 0.5 eV."}, "notes": ["Charges from +2 to −4 were calculated, in a supercell of 80 atoms whose images lie 11.5 Å apart. There, at one mean-value k-point, away from Γ, VASP relaxed 27 defect structures with PBEsol, and then, with r²SCAN, the best at each charge that the defect held. A relaxation stops, often at its first step in the second functional, once it is predicted to gain under 4 meV more in the first or 8 meV in the second, and that gain is counted. One that runs out of steps may have up to 50 meV left. The size correction (after Kumagai and Oba) uses a static permittivity of 23 to 26 by axis.", "Each charge's spin was chosen at a k-point that splits degenerate levels, and in PBEsol unless another came close there, so a higher one may be the true one. Only the nearest neighbours are listed, so longer bonds may be left out.", "The remaining notes are on the crystal's structure and ground state.", "In a wide-gap oxide of Ti, V, Nb, Ta, Mo or W, the gap in r²SCAN is typically 0 to 15% below the measured edge of absorption, by our tests."], "caution": "Some of these results are doubtful; see the notes after them.", "structure": {"cell": {"a": 5.734, "b": 5.769, "c": 9.947, "beta": 125.29}, "sites": [["Sr", "4e", 0.2435, 0.0303, 0.7496], ["In", "2a", 0, 0, 0], ["Nb", "2d", 0.5, 0, 0.5], ["O", "4e", 0.1909, 0.206, 0.4646], ["O", "4e", 0.2579, 0.7257, 0.4623], ["O", "4e", 0.33, 0.0162, 0.2605]], "relaxed_in": "r²SCAN", "starting_structure": "a measured one from the Crystallography Open Database"}, "values": {"host_band_gap_eV": 5.28, "stable_charges": null, "transition_levels": [{"charges": "+2/+1", "above_valence_band_eV": 3.92, "below_conduction_band_eV": 1.36}, {"charges": "+1/0", "above_valence_band_eV": 4.29, "below_conduction_band_eV": 0.99}, {"charges": "0/-1", "above_valence_band_eV": 4.41, "below_conduction_band_eV": 0.87}, {"charges": "-1/-3", "above_valence_band_eV": null, "below_conduction_band_eV": null}]}, "ground_state": {"method": "r²SCAN", "program": "our DFT code", "energy_above_hull_meV_per_atom": 0, "magnetic_order": "none"}, "notes_on_the_results": {"notes": ["VASP then ran HSE06 on seven of the defect's structures and on the perfect cell, with the atoms held. Those are the states that were stable in r²SCAN or might become so, with any other spin that lay lowest in PBEsol but that neither of the two could hold, and the hybrid hasn't tested any other charge. The valence-band top is the perfect cell's highest level, moved by r²SCAN's step from its k-point to the true top, and the gap of 5.3 eV is HSE06's by our DFT code.", "The study in r²SCAN has these doubts. At a charge of −2, but for the move of the conduction-band bottom to HSE06's, electrons are bound hardly more deeply than in the perfect crystal, if at all, and may lie on the host. So that charge isn't counted. Whether a charge more negative than −1 is stable isn't known, since that turns on an energy that this method can't give. The hybrid ran only on its structures, so a level beside a charge of −2 isn't settled here either.", "As the Fermi level rises through the gap, the defect's charge seems to go from +2 to +1, then 0, then −1, then −3. (+2/+1) lies 3.92 eV above the valence-band top and 1.36 eV below the conduction-band bottom. (+1/0) lies 4.29 eV above the valence-band top and 0.99 eV below the conduction-band bottom. (0/−1) lies 4.41 eV above the valence-band top and 0.87 eV below the conduction-band bottom. (−1/−3) isn't settled, and came out 5.05 eV above the valence-band top and 0.23 eV below the conduction-band bottom. It takes more than one electron at once, but there the charge −2 lies 0.04 eV higher, so near that a negative U isn't shown.", "Counting from the valence-band top, the study from r²SCAN's energies, in the same gap, has (+2/+1) at 4.01 eV; (+1/0) at 4.19 eV; (0/−1) at 4.32 eV; (−1/−2) at 4.96 eV; (−2/−3) at 5.06 eV; (−3/−4) at 5.23 eV. Not all of that study's levels are settled.", "At a charge of +2, it has 6 O at 2.03 Å, where In had 6 O at 2.16 Å. At a charge of +1, with one unpaired electron and 73% of the atoms' spin on one Nb, it has 6 O at 2.03 to 2.08 Å, where In had 6 O at 2.16 Å. At a charge of 0, with two unpaired electrons and 59% of the atoms' spin on one Nb, it has 6 O at 2.07 to 2.10 Å, where In had 6 O at 2.16 Å. At a charge of −1, with three unpaired electrons and 52% of the atoms' spin on one Nb, it has 6 O at 2.11 Å, where In had 6 O at 2.16 Å. At a charge of −3, with one unpaired electron and 61% of the atoms' spin on three Nb, it has 6 O at 2.10 Å, where In had 6 O at 2.16 Å.", "At a charge of −2, HSE06 leaves a force of 1.3 eV/Å, net of any in the perfect cell, on an atom of a localised state that misses being stable by 0.04 eV, so that state might gain up to some tenths of an eV by relaxing.", "Where Nb has a partly filled d or f shell, its levels are less sure, since its structures and spins come from semilocal functionals, and a hybrid too can misplace such a shell. That near the conduction-band bottom, and at so high a charge, (−1/−3) may not lie in the gap at all, given the error of the correction for the cell's size.", "The charge 0 is stable by only 0.06 eV, which is within this method's error, so it may not be stable at all. In such a compound of Nb, HSE06's gap may be too wide as well as too narrow, and the levels' depths err with it.", "The remaining notes are on the crystal's structure and ground state.", "Learned potentials relaxed some other structures of this formula and put them higher, and DFT didn't calculate them, so one may still be lower."]}, "run_times": {"this_property": ["Our DFT code, r²SCAN single point (20 atoms, 36 k-points): 15 s on 4 vCPUs (AMD EPYC).", "Our DFT code, HSE06 single point with band energies (20 atoms, 24 k-points, bands at 5 k-points): 77 s on 16 vCPUs (AMD EPYC).", "Our DFT code, r²SCAN single point with band energies (20 atoms, 64 k-points, bands at 4 k-points): 15 s on 4 vCPUs (AMD EPYC).", "Our DFT code, r²SCAN DFPT Γ-point phonons, permittivity and Born charges with their ground state (20 atoms, 36 k-points, further k-points of its own for the field's response): 1.8 min on 16 vCPUs (Intel Xeon).", "pydefect, finite-size charge corrections, 33 runs: 2 to 3 s each on 4 vCPUs (AMD EPYC), summing to 97 s.", "Its runs, timed or not, include those on the perfect crystal, and the semilocal search for the defect's structures."]}}